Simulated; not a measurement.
{"formula": "Y4InAlO", "space_group": "Cmcm", "property": "optical response and colour of a metal", "method": {"name": "r²SCAN", "program": "dft", "known_error": "In our tests on 21 metals, its reflectance near 633 nm missed the measured one by 4 percentage points in the median, but by 19 to 28 in copper, TiN and AuAl₂, and in an earlier test by 38 in VN."}, "notes": ["The spectrum is that of independent particles, without local fields or spin–orbit coupling. The free electrons' damping isn't calculated, but taken as 0.1 eV. The transitions between bands are smeared by 0.1 eV, and their lifetimes, which would smooth peaks and dips, are left out.", "A reflectance is a flat surface's at normal incidence, and the colour is that of its mirror reflection in daylight. They and ε are means over polarisations. The film is free-standing and has that mean ε, and the sunlight is AM1.5G. The sphere is far smaller than the wavelength, and a value for a range is a mean over photon energy. The dip is the lowest clear local minimum from 390 to 750 nm, and its place is only rough."], "caution": "Some of these results are doubtful; see the notes after them.", "structure": {"cell": {"a": 6.514, "b": 16.293, "c": 6.514}, "sites": [["Y", "4c", 0, 0.0771, 0.25], ["Y", "4c", 0, 0.4167, 0.25], ["Y", "8d", 0.25, 0.25, 0], ["In", "4c", 0, 0.6108, 0.25], ["Al", "4c", 0, 0.8848, 0.25], ["O", "4c", 0, 0.2552, 0.25]], "relaxed_in": "r²SCAN", "starting_structure": "a calculated one from the Alexandria database"}, "values": {"unscreened_plasma_energy_of_free_electrons_eV": null, "polarisation_of_plasmon_and_onset": "none, as they are those of the mean ε", "lowest_plasmon_eV": null, "interband_onset_eV": null, "reflectance_percent": {"450 nm": 45, "550 nm": 44, "633 nm": 53, "650 nm": 53}, "permittivity_at_633_nm": {"ε1": -3.2, "ε2": 14}, "dip_in_reflectance": {"wavelength_nm": 520, "reflectance_percent": 42}, "interband_ε2": {"0.5 eV": 24, "0.75 eV": 37, "1 eV": 35, "1.25 eV": 36, "1.5 eV": 21, "2 eV": 13, "3 eV": 7.4, "5 eV": 6.3}, "plasmonic_quality_−ε1/ε2_at_633_nm": 0.22, "colour_CIELAB": {"L*": 74, "a*": 5, "b*": 2, "C*": 6}, "sunlight_absorbed_by_an_opaque_piece_percent": 47, "daylight_through_a_10_nm_film_percent": 37, "width_of_hyperbolic_range_eV": 0.0, "absorption_of_a_small_sphere_in_water_um2_per_um3": {"400 to 700 nm": 24, "700 to 1350 nm": 5.8}, "mean_interband_ε2_from_800_to_2500_nm": 32}, "ground_state": {"method": "r²SCAN", "program": "dft", "energy_above_hull_meV_per_atom": 75, "magnetic_order": "none"}, "notes_on_the_results": {"notes": ["In this method it is a semimetal, whose few free carriers depend on how the Fermi level is smeared. Their plasma energy comes out about 1.4 eV (1.3 along a, 1.6 along b and 1.3 along c), which is too rough to count as a value, and the plasmon gets none either.", "Up to 8 eV, the mean ε₂ of the transitions between bands has local peaks of 38 at 0.9 eV and 7.3 at 5.7 eV. It is already over 1 at 0.3 eV, the lowest energy that is looked at, so no onset is given.", "At 633 nm, depending on the polarisation, it reflects 50% along a, 58% along b and 50% along c, a contrast of 8 points.", "The absorption of a small sphere of it in water has no strong, clear peak between 0.5 and 5 eV, but rises to 58 μm² per μm³ by 5 eV. The sphere's plasmon needs ε₁ near −3.5 and a small ε₂.", "From 4.09 eV to 5.71 eV, ε₁ is negative for one polarisation and positive for another, and that is the widest of several such stretches. But to count as hyperbolic it has to be larger in size than ε₂ in both, and no such range is 0.05 eV wide. Within that stretch it comes nearest at 4.40 eV, where ε is −1.4 + 6.8i along a, 1.7 + 4.8i along b and −1.5 + 6.8i along c."]}, "run_times": {"this_property": ["r²SCAN single point with independent-particle optics (14 atoms, 200 k-points, 100-point k-mesh for the optics, 203 bands, k·p interpolation between the k-points): 1.9 min on 4 vCPUs (AMD EPYC)."]}}